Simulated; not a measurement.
{"formula": "MgCuSb", "space_group": "F-43m", "property": "Seebeck coefficient against doping and temperature", "of": {"carriers": "holes"}, "method": {"name": "Boltzmann equation at a constant relaxation time, on HSE06's bands with spin–orbit coupling, as our own script fitted them to its levels and r²SCAN's", "program": "The DFT code and BoltzTraP2 26.3.1", "known_error": "In our tests on five undoped semimetals at 300 K, it had the wrong sign in two, and missed the measured coefficients by 8 to 79 μV/K, while it gave another, Fe₂VAl, a false gap of about 1 eV. In later tests with the DFT code on ScAs and WSi₂, whose bands overlap by over 1 eV, it had the right signs, and missed their small coefficients by up to 7 μV/K. Our only test on a doped crystal whose bands overlap by over 0.1 eV in r²SCAN was Cu₃SbSe₄, which is really a semiconductor, and there it missed measured coefficients by up to 370 μV/K."}, "notes": ["BoltzTraP2 interpolated the bands from 618 k-points that symmetry leaves distinct, and misses further points near the edges by about 1 meV.", "Each mass is that of one parabolic band with as many holes and the same conductivity or Seebeck coefficient. Those are of the holes alone, and count the undoped crystal's own among them.", "While one sign of carrier conducts, the coefficient depends on how the relaxation time changes with energy, and not on its length. The second set of values has scattering in proportion to the density of states, which in doped crystals missed measurements by more, nearly always falling short, and sometimes had the wrong sign. Among undoped semimetals it had the measured sign in CoSi, NbP, NbAs, TaAs and ScAs, but on r²SCAN's bands not in Fe₂VAl.", "Doping only moves the Fermi level in the static crystal's bands, which is crude at 10²¹ per cm³. Phonon drag and polarons are left out, and whether the crystal can be so doped or so heated isn't calculated."], "caution": "Some of these results are doubtful; see the notes after them.", "values": {"net_doping_per_cm3": [1e+18, 1e+19, 1e+20, 1e+21], "seebeck_coefficient_microvolt_per_K": {"300 K": [-1, 0, 1, 10], "600 K": [-1, -1, 1, 21], "900 K": [-1, -1, 2, 31]}, "seebeck_coefficient_with_scattering_by_density_of_states_microvolt_per_K": {"300 K": [-1, -1, 0, 10], "600 K": [-2, -2, 0, 20], "900 K": [-2, -2, 1, 25]}, "conductivity_over_relaxation_time_1e18_per_ohm_m_s": {"300 K": [91, 91, 91, 110], "600 K": [93, 93, 93, 110], "900 K": [97, 97, 97, 110]}, "undoped_seebeck_coefficient_microvolt_per_K": {"300 K": -1, "600 K": -1, "900 K": -1}, "undoped_seebeck_coefficient_with_scattering_by_density_of_states_microvolt_per_K": {"300 K": -1, "600 K": -2, "900 K": -2}, "undoped_conductivity_over_relaxation_time_1e18_per_ohm_m_s": {"300 K": 91, "600 K": 93, "900 K": 97}, "undoped_carriers_of_each_sign_per_cm3": {"300 K": 4.7e+20, "600 K": 4.9e+20, "900 K": 5.2e+20}, "fermi_level_below_the_valence_band_top_eV": {"300 K": [0.45, 0.45, 0.47, 0.66], "600 K": [0.45, 0.45, 0.47, 0.66], "900 K": [0.45, 0.45, 0.47, 0.66]}, "conductivity_mass_in_electron_masses": {"300 K": [0.29, 0.29, 0.3, 0.32], "600 K": [0.3, 0.3, 0.3, 0.32], "900 K": [0.3, 0.3, 0.3, 0.33]}, "seebeck_mass_in_electron_masses": {"300 K": [0.62, 0.63, 0.64, 0.72], "600 K": [0.63, 0.63, 0.64, 0.73], "900 K": [0.64, 0.64, 0.65, 0.74]}, "highest_power_factor_over_relaxation_time_1e10_W_per_m_K2_s": {"300 K": 1.1, "600 K": 4.9, "900 K": 11}, "doping_at_that_power_factor_per_cm3": {"300 K": 1e+21, "600 K": 1e+21, "900 K": 1e+21}, "seebeck_coefficient_at_that_power_factor_microvolt_per_K": {"300 K": 10, "600 K": 21, "900 K": 31}, "overlap_of_these_bands_eV": 0.78}, "structure": {"cell": {"a": 6.186}, "sites": [["Mg", "4a", 0, 0, 0], ["Cu", "4c", 0.25, 0.25, 0.25], ["Sb", "4b", 0.5, 0.5, 0.5]], "relaxed_in": "r²SCAN", "starting_structure": "a measured one from the Crystallography Open Database"}, "ground_state": {"method": "r²SCAN", "program": "dft", "energy_above_hull_meV_per_atom": 0, "magnetic_order": "none"}, "notes_on_the_results": {"notes": ["The bands are r²SCAN's, corrected by a fit to HSE06's own levels at 58 k-points. Near the edges the fit misses a point that is left out of it by about 1 meV, on average.", "The bands have an overlap of 0.78 eV, against an overlap of 0.73 eV in r²SCAN with spin–orbit coupling. A narrow gap or an overlap can change much with the method, and these results with it.", "Within 0.3 eV of their top, the valence bands have maxima at Γ (one valley, shared by 2 bands).", "If the real crystal has a gap, even HSE06 may leave it too narrow or closed, since the structure was relaxed without one, which can move the bonds that set it.", "The undoped crystal's own electrons and holes change the coefficient by 10 μV/K or more up to 10²¹ per cm³ at 300 K, up to 10²¹ at 600 K and up to 10²¹ at 900 K, and the second set's often at heavier doping and lower temperature too. Those values, of which some even have their sign reversed, hang on the overlap, and on giving electrons and holes the same relaxation time.", "The undoped values hang on the overlap, and the coefficient above all on the assumption that electrons and holes have the same relaxation time.", "The highest power factor is sought among the dopings of 10¹⁷ to 10²¹ per cm³ that give the coefficient the carriers' own sign, and leave the Fermi level within 0.5 eV of the overlap. At 300, 600 and 900 K it is still rising at one of those limits. At 300, 600 and 900 K its coefficient is under 100 μV/K in size, so the carriers' own conduction of heat would leave a poor thermoelectric."]}, "run_times": {"this_property": ["r²SCAN+SOC single point with band energies, 5 runs (3 atoms, 1,024 k-points): from 12 s (bands at 10 k-points) to 27 s (bands at 143 k-points) on 4 vCPUs (AMD EPYC), summing to 84 s.", "r²SCAN+SOC single point with band energies, 2 runs (3 atoms, 1,024 k-points): 13 s (bands at 252 k-points) and 15 s (bands at 246 k-points) on 16 vCPUs (AMD EPYC).", "Gaussian-process model of a hybrid's correction to the bands, 3 runs: 2 s each on 4 vCPUs, summing to 6 s.", "HSE06+SOC single point with band energies, 2 runs (3 atoms, 5×5×5 k-mesh, light settings): 2.5 min (bands at 20 k-points) and 4.5 min (bands at 28 k-points) on 16 vCPUs (AMD EPYC).", "BoltzTraP2, band interpolation and Boltzmann transport (3 atoms, 10 bands, 618 irreducible k-points): 33 s on 4 vCPUs (Intel Xeon).", "BoltzTraP2, band interpolation and search for valleys (3 atoms, 10 bands, 618 irreducible k-points): 39 s on 4 vCPUs (Intel Xeon).", "Together these used 2.2 vCPU-hours."]}}